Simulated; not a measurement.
{"formula": "Ga2O3", "space_group": "R-3c", "property": "point defect", "of": {"defect": "interstitial H"}, "method": {"name": "HSE06 supercell at one k-point, with the atoms relaxed from where r²SCAN left them after a search in PBEsol, and corrected for its size, with r²SCAN's changes of energy in a larger supercell of 190 atoms", "program": "VASP 6.6.1, with our DFT code for the band gap and the permittivities, and pydefect 0.10.1 for the correction", "known_error": "Hydrogen's levels were 0.09 eV from measured ones on average in eight semiconductors, though in wide gaps it came out deep where a shallow state is also seen; those tests had no larger supercell and no relaxation in the hybrid."}, "notes": ["Charges from +1 to −1 were calculated, in a supercell of 80 atoms whose images lie 10.0 Å apart. There, at one mean-value k-point, away from Γ, VASP relaxed twelve defect structures with PBEsol, and then, with r²SCAN, the best at each charge that the defect held. A relaxation stops, often at its first step in the second functional, once it is predicted to gain under 4 meV more in the first or 8 meV in the second, and that gain is counted. One that runs out of steps may have up to 50 meV left. The size correction (after Kumagai and Oba) uses a static permittivity of 12.3 to 18.0 by axis.", "Only the nearest neighbours are listed, so longer bonds may be left out.", "The remaining notes are on the crystal's structure and ground state.", "The measured crystal that matches it was made under high pressure, and may be only metastable at normal pressure.", "A real form can lie above another if it is made at high pressure or temperature. DFT can also misrank two forms, as r²SCAN puts rutile above anatase, and hcp Co above bcc.", "The gap in r²SCAN is typically 20 to 30% too narrow, by our tests."], "caution": "Some of these results are doubtful; see the notes after them.", "structure": {"cell": {"a": 4.985, "c": 13.441}, "sites": [["Ga", "12c", 0, 0, 0.1446], ["O", "18e", 0.3036, 0, 0.25]], "relaxed_in": "r²SCAN", "starting_structure": "a measured one from the Crystallography Open Database"}, "values": {"host_band_gap_eV": 4.62, "stable_charges": [1, 0], "transition_levels": [{"charges": "+1/0", "above_valence_band_eV": 4.6, "below_conduction_band_eV": 0.02, "kind": "shallow donor"}]}, "ground_state": {"method": "r²SCAN", "program": "our DFT code", "energy_above_hull_meV_per_atom": 18, "magnetic_order": "none"}, "notes_on_the_results": {"notes": ["VASP then relaxed the perfect cell and four of the defect's structures in HSE06, on the same lattice. The perfect cell's atoms hardly moved. The valence-band top is the perfect cell's highest level, moved by r²SCAN's step from its k-point to the true top, and the gap of 4.6 eV is HSE06's by our DFT code.", "With r²SCAN, VASP also relaxed the states that are stable or nearly so in a larger supercell, of 190 atoms whose images lie 13.3 Å apart, and corrected them likewise. That changed their energies by +0.02 eV at +1. HSE06 wasn't run in that cell, and its energies at those charges are given the same changes.", "As the Fermi level rises through the gap, the defect's charge goes from +1 to 0. (+1/0) is shallow: no deeper state of its electron was found, and a hydrogen-like model with a calculated band mass of 0.26 free-electron masses binds it by roughly 0.018 eV. No negative state was found to be stable in the gap (though the crossing (+1/−1) lies only 0.29 eV inside the conduction band).", "Counting from the valence-band top, the study from r²SCAN's energies, in the same gap, has (+1/0) shallow, about 0.018 eV from the conduction-band bottom by a hydrogen-like model.", "At a charge of +1, it has 1 O at 1.00 Å.", "At a charge of −1 it can rearrange, but the best such structure that was found misses being stable by 0.59 eV where it comes nearest: it has 2 Ga at 1.69 Å.", "The defect's own relaxation in HSE06 gained 0.02 eV at +1, 0.01 eV at 0 and 0.01 eV at −1.", "From H₂ gas at 1000 K and 1 bar, whatever else that would form, H⁺ costs −1.87 eV with the Fermi level at the valence-band top.", "These further numbers aren't settled. Another state at a charge of 0 isn't counted, since some of the charge is in a band. If it is counted, then by HSE06's own states, at +1, 0 and −1, (+1/0) lies 0.83 eV inside the conduction band. The energy of so spread an electron depends on the cell. At its one k-point, the perfect crystal's lowest empty level lies 1.21 eV above the conduction-band bottom, and the electron gains up to 0.17 eV by exchange with itself.", "A shallow level's depth isn't the hybrid's own, since the model takes its mass and permittivity from the study in r²SCAN. HSE06 often makes so wide a gap too narrow, by a few tenths of an eV or, in the widest, by over 2 eV, so levels may lie further from one edge or both than is given, and one just inside the true gap may be missed.", "The remaining notes are on the crystal's structure and ground state.", "The crystal lies 18 meV per atom above another structure of this formula, a measured one (COD 2004987) in space group C2/m."]}, "run_times": {"this_property": ["Our DFT code, r²SCAN single point (10 atoms, 98 k-points): 4 s on 4 vCPUs (AMD EPYC).", "Our DFT code, HSE06 single point with band energies (10 atoms, 4×4×4 k-mesh, bands at 1 k-point): 14 s on 16 vCPUs (AMD EPYC).", "Our DFT code, r²SCAN single point with band energies (10 atoms, 6×6×6 k-mesh, bands at 4 k-points): 6 s on 4 vCPUs (AMD EPYC).", "Our DFT code, r²SCAN DFPT Γ-point phonons, permittivity and Born charges with their ground state (10 atoms, 98 k-points, 98-point k-mesh for the density and further k-points of its own for the field's response): 11 s on 16 vCPUs (AMD EPYC).", "pydefect, finite-size charge corrections, 16 runs: 2 to 3 s each on 4 vCPUs (AMD EPYC), summing to 41 s.", "Its runs, timed or not, include those on the perfect crystal, and the semilocal search for the defect's structures."]}}